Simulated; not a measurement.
{"conductor": "Cu (fcc)", "boundary": "Σ41 (910)[001] symmetric tilt boundary", "disorientation_deg": 12.7, "series": ["The resistance of grain boundaries in Cu (fcc): symmetric tilt about [001]", "The resistance of the Σ41 (910)[001] symmetric tilt boundary in cubic conductors"], "method": "Landauer transmission at zero bias between two semi-infinite perfect crystals, from plane-wave PAW DFT in our DFT code, in r²SCAN, PBEsol and LAK (the meta-GGA of Lebeda, Aschebrock and Kümmel), all on one structure. The junction's potential comes from a slab of 280 atoms, with about 15 Å or more of each crystal, k-points that span 38 Å or more, a Gaussian smearing of 0.1 eV and no search for lower electronic states. Each crystal's potential comes from a bulk run of its own. The plane waves fade out smoothly around 450 eV in r²SCAN, 360 eV in PBEsol and 570 eV in LAK. The conductance per area, G, is averaged over the electrons' energies at 300 K, with the atoms at rest, and is summed over 720 inequivalent k-points in r²SCAN, which the program refined. With G₁ and G₂ the perfect crystals' ballistic conductances, the specific resistance is 1/G − (1/G₁ + 1/G₂)/2, a formula that takes the arriving electrons' directions to be randomised. 1 fΩ m² is 10⁻¹⁵ Ω m². In r²SCAN, PBEsol and LAK we left out the program's second self-consistent run, at 300 K and on refined k-points.", "structure_found_by": "The clean boundary is flat, ordered and at 0 K. 1,128 trials on interatomic potentials, ranked by the learned potential PET-MAD, proposed its forms. r²SCAN relaxed the best in a periodic bicrystal, whose boundaries are about 13 Å apart, and this is the lowest that ended soundly, or the simplest that ties with it. It was then set between two perfect crystals at r²SCAN's lattice, which were held at the offset of that bicrystal's grains, and r²SCAN relaxed the 25 Å between them again, in a slab with about 7 Å or more of each.", "tests": "On 15 ordered grain boundaries in 11 conductors, 25 Å of each crystal in the slab changed the resistance by at most 0.5%. Relaxing a region about 10 Å thicker around each of those boundaries changed its resistance by at most 2%. As a second code, SIESTA with TBtrans repeated 200 of our smaller ordered boundaries in PBEsol, on the same structures and by the same formula. Of those, 95 had a guest, and 183 were drawn at random. It gave no result on 2 more. Our DFT code's whole resistance differed from SIESTA's by a median 1.3%, and by at most 20%.", "lab_check": "This method missed its lab check. As a share of what measured polycrystals show for each boundary crossed, which is itself uncertain by up to twofold, the median resistance of clean coincidence boundaries was about 90% in Al, 20% in Cu and 20% in Ni. Against less certain measurements it was about 50% in Au and 80% in Mo. Aluminium's coherent twin resisted 9 times as much as in its one measurement, in each of two programs. Earlier studies by this method missed too, as real boundaries in bulk metals resisted more than the calculated ones.", "results": {"r²SCAN": {"specific_resistance_fOhm_m2": 0.072, "conductance_per_fOhm_m2": 1.034, "perfect_crystal's_ballistic_conductance_per_fOhm_m2": 1.12, "percent_of_channels_reflected": 7.44, "program's_estimate_of_the_k_sum's_error_in_the_conductance_percent": 0.3}, "PBEsol": {"specific_resistance_fOhm_m2": 0.0709, "conductance_per_fOhm_m2": 1.038, "perfect_crystal's_ballistic_conductance_per_fOhm_m2": 1.12, "percent_of_channels_reflected": 7.36, "program's_estimate_of_the_k_sum's_error_in_the_conductance_percent": 0.5}, "LAK": {"specific_resistance_fOhm_m2": 0.0744, "conductance_per_fOhm_m2": 1.029, "perfect_crystal's_ballistic_conductance_per_fOhm_m2": 1.11, "percent_of_channels_reflected": 7.66, "program's_estimate_of_the_k_sum's_error_in_the_conductance_percent": 0.3}}, "range_across_methods_as_percent_of_their_mean": 4.8, "resistivity_that_one_such_boundary_across_a_line_every_10_nm_would_add_uOhm_cm": {"r²SCAN": 0.72, "PBEsol": 0.709, "LAK": 0.744}, "the_boundary": {"about": "In r²SCAN, for the clean boundary in the periodic bicrystal. A bond joins atoms within 3.05 Å. An atom is disturbed if its neighbours lie, as a root mean square, over a tenth of the shortest bond from their places in either grain. The grains are distorted even in their middles, so the bicrystal's two boundaries interact. ", "lattice_constants_A": [3.576, 3.576, 3.576], "energy_J_m2": 0.757, "excess_volume_A3_per_A2": 0.13, "repeat's_area_A2": 57.9, "the_boundary's_plane_is": "a mirror", "disturbed_atoms_per_nm2": 22.5, "net_bonds_missing_per_nm2": 6.9, "shortest_distances_A": {"bicrystal": {"Cu–Cu": 2.32}, "bulk": {"Cu–Cu": 2.53}}}, "its_electrons": {"method": "r²SCAN", "percent_reflected_at_0.15_eV_below_the_Fermi_level_at_it_and_0.15_eV_above": [7.1, 7.4, 8.0], "least_and_most_Bader_charge_e": {"between_the_crystals": {"Cu": [-0.07, 0.11]}, "in_the_lower_crystal": {"Cu": 0.0}}}, "structure": {"repeat_in_the_plane_A": [[3.5757, 0.0, 0.0], [0.0, 16.1895, 0.0]], "lower_crystal": {"fills_the_heights_below_A": 0.656, "vectors_A": [[-3.5757, 0.0, 0.0], [0.0, -16.1895, 0.0], [1.7878, -1.7769, 0.1974]], "atoms_A": [["Cu", 0.0, 8.095, 6.677]]}, "atoms_between_A": [["Cu", 0.0, 12.829, 0.749], ["Cu", 1.788, 11.048, 0.954], ["Cu", 0.0, 9.27, 1.155], ["Cu", 1.788, 7.492, 1.362], ["Cu", 0.0, 5.72, 1.558], ["Cu", 1.788, 3.948, 1.748], ["Cu", 0.0, 2.176, 1.935], ["Cu", 1.788, 0.402, 2.123], ["Cu", 0.0, 14.814, 2.315], ["Cu", 1.788, 13.034, 2.514], ["Cu", 0.0, 11.254, 2.724], ["Cu", 1.788, 9.471, 2.936], ["Cu", 0.0, 7.687, 3.146], ["Cu", 1.788, 5.902, 3.35], ["Cu", 0.0, 4.126, 3.537], ["Cu", 1.788, 2.356, 3.718], ["Cu", 0.0, 0.592, 3.898], ["Cu", 1.788, 15.02, 4.082], ["Cu", 0.0, 13.256, 4.279], ["Cu", 1.788, 11.48, 4.488], ["Cu", 0.0, 9.688, 4.701], ["Cu", 1.788, 7.883, 4.916], ["Cu", 0.0, 6.079, 5.124], ["Cu", 1.788, 4.286, 5.326], ["Cu", 0.0, 2.518, 5.512], ["Cu", 1.788, 0.769, 5.693], ["Cu", 0.0, 15.226, 5.874], ["Cu", 1.788, 13.49, 6.058], ["Cu", 0.0, 11.724, 6.247], ["Cu", 1.788, 9.919, 6.441], ["Cu", 0.0, 8.086, 6.652], ["Cu", 1.788, 6.248, 6.877], ["Cu", 0.0, 4.434, 7.106], ["Cu", 1.788, 2.662, 7.322], ["Cu", 0.0, 0.941, 7.52], ["Cu", 1.788, 15.437, 7.71], ["Cu", 0.0, 13.728, 7.868], ["Cu", 1.788, 11.969, 8.005], ["Cu", 0.0, 10.151, 8.158], ["Cu", 1.788, 8.297, 8.349], ["Cu", 0.0, 6.428, 8.586], ["Cu", 1.788, 4.577, 8.87], ["Cu", 0.0, 2.797, 9.159], ["Cu", 1.788, 1.124, 9.411], ["Cu", 0.0, 15.658, 9.601], ["Cu", 1.788, 13.94, 9.706], ["Cu", 0.0, 12.175, 9.78], ["Cu", 1.788, 10.373, 9.86], ["Cu", 0.0, 8.509, 10.009], ["Cu", 1.788, 6.629, 10.241], ["Cu", 0.0, 4.741, 10.576], ["Cu", 1.788, 2.97, 11.048], ["Cu", 0.0, 1.379, 11.412], ["Cu", 1.788, 15.856, 11.496], ["Cu", 0.0, 14.085, 11.54], ["Cu", 1.788, 12.305, 11.567], ["Cu", 0.0, 10.526, 11.595], ["Cu", 1.788, 8.731, 11.643], ["Cu", 0.0, 6.813, 11.851], ["Cu", 1.788, 5.004, 12.193], ["Cu", 1.788, 1.596, 13.355], ["Cu", 0.0, 3.431, 13.355], ["Cu", 1.788, 14.139, 13.355], ["Cu", 0.0, 15.942, 13.355], ["Cu", 0.0, 12.354, 13.355], ["Cu", 1.788, 10.579, 13.355], ["Cu", 0.0, 8.814, 13.355], ["Cu", 1.788, 7.081, 13.355], ["Cu", 1.788, 5.004, 14.517], ["Cu", 0.0, 6.813, 14.858], ["Cu", 1.788, 8.731, 15.066], ["Cu", 0.0, 10.526, 15.115], ["Cu", 1.788, 12.305, 15.143], ["Cu", 0.0, 14.085, 15.169], ["Cu", 1.788, 15.856, 15.213], ["Cu", 0.0, 1.379, 15.297], ["Cu", 1.788, 2.97, 15.662], ["Cu", 0.0, 4.741, 16.133], ["Cu", 1.788, 6.629, 16.469], ["Cu", 0.0, 8.509, 16.7], ["Cu", 1.788, 10.373, 16.849], ["Cu", 0.0, 12.175, 16.93], ["Cu", 1.788, 13.94, 17.003], ["Cu", 0.0, 15.658, 17.109], ["Cu", 1.788, 1.124, 17.299], ["Cu", 0.0, 2.797, 17.551], ["Cu", 1.788, 4.577, 17.84], ["Cu", 0.0, 6.428, 18.124], ["Cu", 1.788, 8.297, 18.36], ["Cu", 0.0, 10.151, 18.551], ["Cu", 1.788, 11.969, 18.704], ["Cu", 0.0, 13.728, 18.842], ["Cu", 1.788, 15.437, 19.0], ["Cu", 0.0, 0.941, 19.189], ["Cu", 1.788, 2.662, 19.388], ["Cu", 0.0, 4.434, 19.604], ["Cu", 1.788, 6.248, 19.833], ["Cu", 0.0, 8.086, 20.058], ["Cu", 1.788, 9.919, 20.269], ["Cu", 0.0, 11.724, 20.463], ["Cu", 1.788, 13.49, 20.651], ["Cu", 0.0, 15.226, 20.836], ["Cu", 1.788, 0.769, 21.017], ["Cu", 0.0, 2.518, 21.198], ["Cu", 1.788, 4.286, 21.384], ["Cu", 0.0, 6.079, 21.586], ["Cu", 1.788, 7.883, 21.794], ["Cu", 0.0, 9.688, 22.009], ["Cu", 1.788, 11.48, 22.222], ["Cu", 0.0, 13.256, 22.431], ["Cu", 1.788, 15.02, 22.628], ["Cu", 0.0, 0.592, 22.812], ["Cu", 1.788, 2.356, 22.991], ["Cu", 0.0, 4.126, 23.173], ["Cu", 1.788, 5.902, 23.359], ["Cu", 0.0, 7.687, 23.564], ["Cu", 1.788, 9.471, 23.774], ["Cu", 0.0, 11.254, 23.986], ["Cu", 1.788, 13.034, 24.196], ["Cu", 0.0, 14.814, 24.395], ["Cu", 1.788, 0.402, 24.587], ["Cu", 0.0, 2.176, 24.774], ["Cu", 1.788, 3.948, 24.962], ["Cu", 0.0, 5.72, 25.152], ["Cu", 1.788, 7.492, 25.347], ["Cu", 0.0, 9.27, 25.555], ["Cu", 1.788, 11.048, 25.756], ["Cu", 0.0, 12.829, 25.961]], "upper_crystal": {"fills_the_heights_above_A": 26.054, "vectors_A": [[3.5757, 0.0, 0.0], [0.0, 16.1895, 0.0], [-1.7878, 1.7769, 0.1974]], "atoms_A": [["Cu", 0.0, 8.095, 20.032]]}}, "run_times": ["r²SCAN relaxation between two leads, in our DFT code (198 atoms): 17 s on one H200.", "r²SCAN transmission in our DFT code (280 atoms): 8,730 s on 32 vCPUs (Intel Xeon).", "PBEsol transmission in our DFT code (280 atoms): 7,946 s on 32 vCPUs (Intel Xeon).", "LAK transmission in our DFT code, in which at least one calculation stopped for want of memory (280 atoms): 552 s on 32 vCPUs (AMD EPYC).", "LAK transmission in our DFT code (280 atoms): 7,695 s on 32 vCPUs (Intel Xeon)."]}